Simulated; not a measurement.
{"formula": "Na2Ca3B5O8(SO4)2(OH)2Cl", "space_group": "C2/c", "property": "point defect", "of": {"defect": "Fe on Ca's site", "site": ["Ca", "8f", 0.0879, 0.2595, 0.5975]}, "method": {"name": "r²SCAN supercell at one k-point, searched from several starting structures in PBEsol, corrected for its size, and set against HSE06's band edges", "program": "VASP 6.6.1, with our DFT code for the band edges and the permittivity, and pydefect 0.10.1 for the correction", "known_error": "Twenty-nine levels of Ti to Cu, nearly all in tetrahedral semiconductors, were 0.2 eV from measured ones on average, but both in gaps of over 3.5 eV were 0.8 too high; formation energies were 0.5 eV off for Schottky and Frenkel pairs, nearly all in halides, and a like calculation of neutral oxygen vacancies was 0.8 eV off."}, "notes": ["An electron that might trap itself beside it wasn't sought. Only the nearest neighbours are listed, so longer bonds may be left out.", "The remaining notes are on the crystal's structure and ground state.", "The gap in r²SCAN is typically 20 to 30% too narrow, by our tests."], "caution": "Some of these results are doubtful; see the notes after them.", "values": {"stable_charges": null, "transition_levels": null, "formation_energy_with_fermi_level_at_valence_band_top_eV": null, "formation_energy_with_fermi_level_in_mid_gap_eV": null}, "structure": {"cell": {"a": 10.088, "b": 7.825, "c": 18.704, "beta": 92.82}, "sites": [["Na", "8f", 0.157, 0.2775, 0.0764], ["Ca", "4e", 0, 0.3928, 0.25], ["Ca", "8f", 0.0879, 0.2595, 0.5975], ["H", "8f", 0.1523, 0.0551, 0.423], ["B", "4e", 0, 0.8067, 0.25], ["B", "8f", 0.1658, 0.0137, 0.8175], ["B", "8f", 0.2397, 0.2694, 0.7496], ["S", "8f", 0.1376, 0.477, 0.4223], ["Cl", "4a", 0, 0, 0], ["O", "8f", 0.0128, 0.4548, 0.3759], ["O", "8f", 0.0397, 0.1017, 0.8151], ["O", "8f", 0.1105, 0.3114, 0.7297], ["O", "8f", 0.1352, 0.345, 0.9499], ["O", "8f", 0.1383, 0.3542, 0.4809], ["O", "8f", 0.154, 0.1425, 0.2725], ["O", "8f", 0.22, 0.0338, 0.3891], ["O", "8f", 0.2291, 0.3709, 0.2096], ["O", "8f", 0.2471, 0.0446, 0.6223]], "relaxed_in": "r²SCAN", "starting_structure": "a calculated one from the Materials Project"}, "ground_state": {"method": "r²SCAN", "program": "our DFT code", "energy_above_hull_meV_per_atom": 0, "magnetic_order": "none"}, "notes_on_the_results": {"notes": ["Charges from +4 to −2 were calculated, in a supercell of 198 atoms whose images lie 10.1 Å apart. There, at one mean-value k-point, away from Γ, VASP relaxed 46 defect structures with PBEsol, and then, with r²SCAN, the best at each charge that the defect held. A relaxation stops, often at its first step in the second functional, once it is predicted to gain under 4 meV more in the first or 8 meV in the second, and that gain is counted. One that runs out of steps may have up to 50 meV left. The size correction (after Kumagai and Oba) uses a static permittivity of 6.8 to 7.9 by axis. Of two sites it is on the one that is lowest at a charge of 0, by 0.60 eV in PBEsol. Its other charges were started only there, and on another site its levels may differ.", "The band edges are HSE06's, by our DFT code, 7.5 eV apart. Aligned by the mean electrostatic potential, HSE06's valence-band top lies 0.85 eV below r²SCAN's, and its conduction-band bottom 0.30 eV above r²SCAN's, whose gap is 6.36 eV with the supercell's settings. Unless it is said below, a deep level stays put while those edges move, so its depth changes by that edge's shift.", "The defect's levels aren't settled, since at a charge of +2, −1 and −2 a run didn't finish or didn't settle.", "The study goes on without counting those runs of the defect, so none of the numbers below is settled. That leaves no calculated state at a charge of +2, though one there may be stable. It may lie far lower, so any formation energy below may be far too high, and any charge beyond those that were calculated is a guess. As the Fermi level rises through the gap, the defect's charge goes from +1 to 0, then −1, then −2. (+1/0) lies 2.33 eV above the valence-band top and 5.18 eV below the conduction-band bottom. (0/−1) lies 5.66 eV above the valence-band top and 1.85 eV below the conduction-band bottom. (−1/−2) lies 7.34 eV above the valence-band top and 0.17 eV below the conduction-band bottom.", "At a charge of 0, with four unpaired electrons and 94% of the atoms' spin on one Fe, it has 4 O at 2.01 to 2.57 Å and 1 Cl at 2.41 Å, where Ca had 7 O at 2.36 to 2.53 Å and 1 Cl at 2.84 Å (of which 3 O are now 2.75 to 3.29 Å away), and lies 0.6 Å off the site. At a charge of −1, with three unpaired electrons and 98% of the atoms' spin on one Fe, it has 3 O at 2.09 to 2.21 Å, 1 Cl at 2.34 Å and 1 H at 2.51 Å, where Ca had 7 O at 2.36 to 2.53 Å and 1 Cl at 2.84 Å (of which 4 O are now 2.99 to 3.59 Å away), and lies 1.0 Å off the site. At a charge of +1, with five unpaired electrons and 85% of the atoms' spin on one Fe, it has 4 O at 1.92 to 2.21 Å and 1 Cl at 2.30 Å, where Ca had 7 O at 2.36 to 2.53 Å and 1 Cl at 2.84 Å (of which 3 O are now 2.92 to 3.47 Å away), and lies 0.6 Å off the site, and 2 O atoms have moved 0.6 to 0.8 Å off their sites. At a charge of −2, with two unpaired electrons and 92% of the atoms' spin on one Fe, it has 1 H at 2.02 Å, 2 O at 2.12 to 2.16 Å, 1 Cl at 2.30 Å, 1 Na at 2.93 Å and 1 B at 2.94 Å, where Ca had 7 O at 2.36 to 2.53 Å and 1 Cl at 2.84 Å (of which 5 O are now 3.10 to 4.11 Å away), and lies 1.7 Å off the site.", "Formation energy, not settled: 1.47 eV with the Fermi level in mid-gap (−0.86 eV at the valence-band top and −0.55 eV at the conduction-band bottom), under the conditions of growth that favour the defect most, with chemical potentials, counted from the elements at 0 K, of −1.50 eV for Fe and −5.89 eV for Ca, in equilibrium with H₂ gas at 1000 K and 1 bar, solid NaCl from the Materials Project, solid CaSO₄ from the Materials Project, solid Ca₂B₈O₁₃(OH)₂ from the Materials Project, solid Na₂Ca(SO₄)₂ from the Materials Project, solid Fe₂O₃ from the Materials Project and solid NaB₃O₃(OH)₄ from the Materials Project. Where the energy is below zero, the defect would form until it had moved the Fermi level.", "At a charge of +1 the defect can capture an electron from the conduction-band bottom, which frees 5.18 eV. Its luminescence isn't settled, since its levels aren't, so these numbers are only for information. The atoms then move, by 4.1 amu^½ Å in mass-weighted distance, and give 1.15 eV to phonons, so the emission peaks at 4.02 eV. Of that relaxation, 0.33 eV is the correction for the cell's size, mostly for the ions' polarisation beyond it. The motion and its forces are only those within the cell. By the forces that set off that motion, the phonons' mean energy is 85 meV, and so the Huang–Rhys factor is 14. That makes the band 0.74 eV wide at half its height in the cold, and 0.77 eV at 300 K. The two states' parabolas cross 3.5 eV up, which is the classical barrier to capture without light. Any error in HSE06's gap passes into these energies.", "At a charge of +4, +2, +1, −1 and −2 at least one starting structure didn't settle, or rearranged the whole cell, and is left out. Where Fe has a partly filled d or f shell, its levels are less sure, since r²SCAN misplaces such a shell. The spin isn't settled, since with four unpaired electrons the charge of −2 lies only about 0.04 eV higher than with two. That near the conduction-band bottom, and at so high a charge, (−1/−2) may not lie in the gap at all, given the error of the correction for the cell's size."]}, "run_times": {"this_property": ["Our DFT code, r²SCAN single point (66 atoms, 16 k-points): 10 s on 16 vCPUs (AMD EPYC).", "Our DFT code, HSE06 single point with band energies (66 atoms, 9 k-points, bands at 1 k-point): 3.3 min on 16 vCPUs (AMD EPYC).", "Our DFT code, r²SCAN single point with band energies (66 atoms, 30 k-points, bands at 4 k-points): 13 s on 16 vCPUs (AMD EPYC).", "Our DFT code, r²SCAN DFPT Γ-point phonons, permittivity and Born charges with their ground state (66 atoms, 16 k-points, further k-points of its own for the field's response): 4.1 min on 16 vCPUs (AMD EPYC).", "pydefect, finite-size charge corrections, 32 runs: 2 to 5 s each on 4 vCPUs, summing to 1.8 min.", "Its runs, timed or not, include those on the perfect crystal, and any on an element, but not those behind its hull of competing phases."]}}